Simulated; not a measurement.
{"material": "amorphous LaAlO₃", "defect": "Bi in place of La", "method": "These results are calculated by density functional theory, in the hybrid HSE06 unless a key names another functional. The film is modelled by 6 periodic cells, with no surface, which were chosen from 8 for a low energy and a wide gap. First the learned potential PET-MAD-S 1.6 quenched them from the melt at about 60 K/ps, with springs to keep hot anions from pairing. r²SCAN then aged each by keeping whichever of over 100 local disturbances lowered it, and r²SCAN+rVV10 relaxed it to zero stress. Plain r²SCAN then relaxed its atoms once more. Each site is a random La atom of a cell. The film only relaxes about the defect, and isn't melted or annealed with it, so an impurity that was there during growth may be bonded otherwise. Our plane-wave PAW DFT code relaxed each charge at fixed volume and spin, first in r²SCAN (500 eV) from distorted starts and from the neighbouring charges' structures, and then in HSE06 (450 eV) from the best of those, and at some sites also from the bond that two holes make in the cell with nothing added, at the k-point (¼, ¼, ¼), with Γ too for the band edges. Spin–orbit coupling and zero-point motion are left out. Charged cells have Kumagai and Oba's correction, and vertical levels that of Gake et al., both in our own code, with the film's dielectric constants from perturbation theory in r²SCAN, at Γ in one to three of its cells. A carrier that is trapped away from the defect gets a point charge of its own, even in a neutral cell. Where such a neutral has one pair and no spin, the defect's point charge is shifted by the dipole of the ions' moves. With a distant carrier the correction is rough, and can be off by more than the error stated below.", "known_error": "In our tests, mostly on vacancies, H and main-group guests in oxides and nitrides, a site's thermodynamic level in HSE06 moved by 0.05 eV in VASP at the same structures (root mean square), by 0.2 in a cell four times as large, and by 0.2 with 60% more starts, which moved a mean of six sites by 0.1. Most hardly moved, and a few by 1 eV or more. Those starts moved HSE06's vertical levels by 0.4 eV, and formation energies in both HSE06 and r²SCAN by 0.2, apart from two sites in Si₃N₄. Where we compared them, HSE06's gaps of such cells lay from about 1.5 eV under measured ones (SiO₂ and AlN) to about 1 over (Nb₂O₅), so whether a level near an edge is in a real film's gap isn't settled.", "check_against_measurements": "In HSE06, eleven vertical levels in amorphous oxides were 0.9 eV from measured absorption, photoemission and detrapping energies (root mean square), which misses our bar of 0.6, though an absorption also has the attraction that these leave out. The error in a change was 1.2 eV, against 2.1 for predicting none. HSE06's thermodynamic levels in two silicate glasses failed against redox potentials in melts: under 80% of pairs were in order, and changes were worse than predicting none. A melt compensates each charge and these cells don't, and the errors follow the defect's charge, by about 1 eV for each unit.", "definitions": "A level is the Fermi level at which two relaxed charges are equal in energy, whatever barrier lies between them. A vertical level keeps the atoms of its first charge, and has no attraction between electron and hole. Each method's edges are its own highest filled and lowest empty levels of the same cell with nothing added. They can be tail states, and they and the film's own traps can lie on the miscoordinated atoms that a fast quench leaves. U is the level at which a charge gains an electron less that at which it loses one. It is given only at sites where every carrier is on or beside the defect, and the spin on the Bi changes in both steps with no bond between anions made or broken, so its mean needn't be the difference of the mean levels. A carrier counts as spread if under about half of it lies in a sphere of 15 atoms' volume. So small a cell can't hold a shallow, hydrogen-like state. A state with no unpaired electron is spin-restricted. Each method has its own state of each charge, which is the lowest that it found before any correction, except that one with a spread carrier has to be 0.7 eV lower to count, and one with a carrier trapped elsewhere 0.5 eV. Charges that weren't tried can be lower, as the film itself can trap further carriers. A bond is any contact within 0.45 Å of the covalent radii's sum that no third atom bridges at over 80°. But two cations, or two anions, that have two N or O neighbours in common count as bonded only if they share a filled orbital near the gap. Formation energies have the Fermi level at the method's own valence edge, and exchange atoms with rhombohedral Bi and double hcp La. They leave out what the glass itself gained, where undoing the defect shows a gain. If the Bi held all the change, its formal valence would be the charge plus 3.", "charges_tried": ["+2", "+1", "0", "−1"], "sites": 6, "levels": [{"charges": "+2/+1", "above_valence_edge_in_hse06_ev": null, "below_conduction_edge_in_hse06_ev": null, "above_valence_edge_by_site_in_hse06_ev": [1.65, 1.79, 1.75, 1.58, null, 1.38], "above_valence_edge_where_all_carriers_are_on_or_beside_the_defect_in_hse06_ev": null, "above_valence_edge_in_r2scan_ev": null, "notes_on_hse06": ["At 2 of the 6 sites a carrier lies mainly on the film's atoms beyond the defect's first neighbours at charge +2 and +1, in a trap that the film has anyway or that the defect made.", "At 2 of the 6 sites a carrier lies mainly on the film's atoms beyond the defect's first neighbours at charge +2, in a trap that the film has anyway or that the defect made.", "At 1 of the 6 sites there is no value, as at charge +2 two holes may do better in the bond that they make in the cell with nothing added, which the search didn't settle."]}, {"charges": "+1/0", "above_valence_edge_in_hse06_ev": {"mean": 0.84, "standard_deviation": 0.13, "sites": 6}, "below_conduction_edge_in_hse06_ev": {"mean": 4.42, "standard_deviation": 0.12, "sites": 6}, "above_valence_edge_by_site_in_hse06_ev": [0.78, 0.95, 0.72, 0.99, 0.7, 0.92], "above_valence_edge_where_all_carriers_are_on_or_beside_the_defect_in_hse06_ev": {"mean": 0.84, "standard_deviation": 0.15, "sites": 4}, "above_valence_edge_in_r2scan_ev": {"mean": 0.14, "standard_deviation": 0.21, "sites": 6}, "notes_on_hse06": ["At 2 of the 6 sites a carrier lies mainly on the film's atoms beyond the defect's first neighbours at charge +1, in a trap that the film has anyway or that the defect made."]}, {"charges": "0/−1", "above_valence_edge_in_hse06_ev": {"mean": 4.01, "standard_deviation": 0.2, "sites": 6}, "below_conduction_edge_in_hse06_ev": {"mean": 1.25, "standard_deviation": 0.17, "sites": 6}, "above_valence_edge_by_site_in_hse06_ev": [3.91, 3.93, 4.17, 4.23, 4.15, 3.69], "above_valence_edge_in_r2scan_ev": {"mean": 3.25, "standard_deviation": 0.2, "sites": 6}}, {"charges": "+2/0", "above_valence_edge_in_hse06_ev": null, "below_conduction_edge_in_hse06_ev": null, "above_valence_edge_by_site_in_hse06_ev": [1.21, 1.37, 1.23, 1.28, null, 1.15], "above_valence_edge_where_all_carriers_are_on_or_beside_the_defect_in_hse06_ev": null, "above_valence_edge_in_r2scan_ev": null, "notes_on_hse06": ["At 4 of the 6 sites a carrier lies mainly on the film's atoms beyond the defect's first neighbours at charge +2, in a trap that the film has anyway or that the defect made.", "At 1 of the 6 sites there is no value, as at charge +2 two holes may do better in the bond that they make in the cell with nothing added, which the search didn't settle."]}], "vertical_levels": [{"from_charge": "+2", "to_charge": "+1", "above_valence_edge_in_hse06_ev": {"mean": 3.34, "sites": 1}, "below_conduction_edge_in_hse06_ev": {"mean": 2.03, "sites": 1}, "above_valence_edge_by_site_in_hse06_ev": [null, null, null, 3.34, null, null], "notes_on_hse06": ["At 5 of the 6 sites there is no value, as a carrier lay away from the defect, the orbital nearest the gap wasn't the defect's, the changed state wasn't found on it, a calculation failed, or a relaxed state is in doubt. Any mean leaves such sites out."]}, {"from_charge": "+1", "to_charge": "+2", "above_valence_edge_in_hse06_ev": {"mean": -0.26, "standard_deviation": 0.15, "sites": 4}, "below_conduction_edge_in_hse06_ev": {"mean": 5.55, "standard_deviation": 0.14, "sites": 4}, "above_valence_edge_by_site_in_hse06_ev": [null, -0.11, -0.41, -0.14, -0.36, null], "notes_on_hse06": ["At 2 of the 6 sites there is no value, as a carrier lay away from the defect, the orbital nearest the gap wasn't the defect's, the changed state wasn't found on it, a calculation failed, or a relaxed state is in doubt. Any mean leaves such sites out.", "At 4 of the 6 sites it lies within the valence band."]}, {"from_charge": "+1", "to_charge": "0", "above_valence_edge_in_hse06_ev": {"mean": 2.06, "standard_deviation": 0.27, "sites": 4}, "below_conduction_edge_in_hse06_ev": {"mean": 3.24, "standard_deviation": 0.24, "sites": 4}, "above_valence_edge_by_site_in_hse06_ev": [null, 2.34, 1.84, 2.24, 1.81, null], "notes_on_hse06": ["At 2 of the 6 sites there is no value, as a carrier lay away from the defect, the orbital nearest the gap wasn't the defect's, the changed state wasn't found on it, or a calculation failed. Any mean leaves such sites out."]}, {"from_charge": "0", "to_charge": "+1", "above_valence_edge_in_hse06_ev": {"mean": -0.2, "standard_deviation": 0.07, "sites": 4}, "below_conduction_edge_in_hse06_ev": {"mean": 5.49, "standard_deviation": 0.07, "sites": 4}, "above_valence_edge_by_site_in_hse06_ev": [null, -0.25, -0.23, -0.09, -0.22, null], "notes_on_hse06": ["At 2 of the 6 sites there is no value, as a carrier lay away from the defect, the orbital nearest the gap wasn't the defect's, the changed state wasn't found on it, or a calculation failed. Any mean leaves such sites out.", "At 4 of the 6 sites it lies within the valence band."]}, {"from_charge": "0", "to_charge": "−1", "above_valence_edge_in_hse06_ev": {"mean": 5.58, "standard_deviation": 0.05, "sites": 3}, "below_conduction_edge_in_hse06_ev": {"mean": -0.33, "standard_deviation": 0.02, "sites": 3}, "above_valence_edge_by_site_in_hse06_ev": [5.55, null, 5.64, null, null, 5.55], "notes_on_hse06": ["At 3 of the 6 sites it lies within the conduction band.", "At 3 of the 6 sites there is no value, as a carrier lay away from the defect, the orbital nearest the gap wasn't the defect's, the changed state wasn't found on it, or a calculation failed. Any mean leaves such sites out."]}, {"from_charge": "−1", "to_charge": "0", "above_valence_edge_in_hse06_ev": {"mean": 2.17, "standard_deviation": 0.5, "sites": 6}, "below_conduction_edge_in_hse06_ev": {"mean": 3.1, "standard_deviation": 0.48, "sites": 6}, "above_valence_edge_by_site_in_hse06_ev": [1.71, 1.47, 2.54, 2.69, 2.53, 2.07]}], "u_by_charge_in_hse06_ev": {"+1": {"mean": -0.59, "sites": 1}, "0": {"mean": 3.28, "standard_deviation": 0.22, "sites": 4}}, "states_in_hse06": [{"charge": "+2", "sites_by_where_its_carriers_lie": null, "sites_where_it_is_the_lowest_of_the_charges_tried_somewhere_in_the_gap": 5, "sites_where_the_lowest_charge_is_unknown_as_one_has_no_energy": 1, "sites_by_unpaired_electrons": null, "sites_with_a_new_bond_between_anions": null, "bonds_of_the_added_Bi": null, "formation_energy_in_r2scan_ev": null}, {"charge": "+1", "sites_by_where_its_carriers_lie": {"on or beside the defect": 4, "some trapped elsewhere in the film": 2}, "sites_where_it_is_the_lowest_of_the_charges_tried_somewhere_in_the_gap": 0, "sites_where_the_lowest_charge_is_unknown_as_one_has_no_energy": 1, "sites_by_unpaired_electrons": {"1": 6}, "sites_by_element_with_most_spin": {"O": 4, "Bi": 2}, "the_guests_spin_and_bonds_are_of": "the 4 of these sites with no carrier elsewhere", "spin_on_the_added_Bi_where_the_state_has_unpaired_electrons": {"mean": 0.19, "standard_deviation": 0.02, "sites": 4}, "bonds_of_the_added_Bi": {"O": {"mean_number": 5.5, "mean_length_angstrom": 2.26}}, "formation_energy_in_r2scan_ev": {"mean": 6.09, "standard_deviation": 0.33, "sites": 6}}, {"charge": "0", "sites_by_where_its_carriers_lie": {"on or beside the defect": 6}, "sites_where_it_is_the_lowest_of_the_charges_tried_somewhere_in_the_gap": 5, "sites_where_the_lowest_charge_is_unknown_as_one_has_no_energy": 1, "sites_by_unpaired_electrons": {"0": 6}, "bonds_of_the_added_Bi": {"O": {"mean_number": 4.2, "mean_length_angstrom": 2.29}}, "formation_energy_in_r2scan_ev": {"mean": 6.23, "standard_deviation": 0.17, "sites": 6}}, {"charge": "−1", "sites_by_where_its_carriers_lie": {"on or beside the defect": 6}, "sites_where_it_is_the_lowest_of_the_charges_tried_somewhere_in_the_gap": 5, "sites_where_the_lowest_charge_is_unknown_as_one_has_no_energy": 1, "sites_by_unpaired_electrons": {"1": 6}, "sites_by_element_with_most_spin": {"Bi": 6}, "spin_on_the_added_Bi_where_the_state_has_unpaired_electrons": {"mean": 0.57, "standard_deviation": 0.05, "sites": 6}, "bonds_of_the_added_Bi": {"O": {"mean_number": 3.2, "mean_length_angstrom": 2.33}}, "formation_energy_in_r2scan_ev": {"mean": 9.47, "standard_deviation": 0.22, "sites": 6}}], "film": {"cells": 6, "atoms_in_a_cell": {"Al": 21, "La": 21, "O": 63}, "atoms_of_all_its_cells_by_number_of_bonds_in_r2scan": {"Al": {"4": 109, "5": 17}, "La": {"5": 3, "6": 33, "7": 62, "8": 23, "9": 5}, "O": {"3": 127, "4": 239, "5": 12}}, "density_in_r2scan_rvv10_g_per_cm3": 4.96, "static_dielectric_constant_in_r2scan": 16.1, "electronic_dielectric_constant_in_r2scan": 3.51, "gap_in_hse06_ev": 5.27, "gap_in_r2scan_ev": 4.18, "cells_found_to_trap_one_hole_stably_with_nothing_added_in_hse06": "6 of 6", "level_of_that_hole_above_valence_edge_in_hse06_ev": {"mean": 0.91, "standard_deviation": 0.12, "sites": 6}, "cells_found_to_trap_one_electron_stably_with_nothing_added_in_hse06": "6 of 6", "level_of_that_electron_above_valence_edge_in_hse06_ev": {"mean": 4.81, "standard_deviation": 0.15, "sites": 6}}, "run_times": ["a batch of r²SCAN relaxations in our DFT code, 129 runs (105 atoms): 17 to 1,409 s each on 16 vCPUs (AMD EPYC, Intel Xeon).", "a batch of r²SCAN single points in our DFT code, 6 runs (105 atoms): 11 to 14 s each on 16 vCPUs (AMD EPYC).", "a batch of HSE06 relaxations in our DFT code, 42 runs (105 atoms): 85 to 1,270 s each on 16 vCPUs (AMD EPYC).", "a batch of HSE06 single points in our DFT code, 12 runs (105 atoms): 31 to 1,064 s each on 16 vCPUs (AMD EPYC).", "a further r²SCAN relaxation in our DFT code, 2 runs (105 atoms): 224 to 232 s each on 5 vCPUs (Intel Xeon).", "a further r²SCAN relaxation in our DFT code (105 atoms): 263 s on 6 vCPUs (Intel Xeon).", "a further HSE06 relaxation in our DFT code, 9 runs (105 atoms): 134 to 1,074 s each on 16 vCPUs (Intel Xeon).", "a further r²SCAN relaxation in our DFT code, 5 runs (105 atoms): 27 to 213 s each on 16 vCPUs (Intel Xeon).", "a further r²SCAN relaxation in our DFT code, 4 runs (105 atoms): 123 to 192 s each on 8 vCPUs (Intel Xeon)."]}